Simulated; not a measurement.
{"material": "amorphous Al₂O₃", "defect": "interstitial Au", "method": "These results are calculated by density functional theory, in the hybrid HSE06 unless a key names another functional. The film is modelled by 6 periodic cells, with no surface, which were chosen from 8 for a low energy and a wide gap. First the learned potential PET-MAD-S 1.6 quenched them from the melt at about 60 K/ps, with springs to keep hot anions from pairing. r²SCAN then aged each by keeping whichever of over 100 local disturbances lowered it, and r²SCAN+rVV10 relaxed it to zero stress. Plain r²SCAN then relaxed its atoms once more. Each site is a random hollow of a cell. The film only relaxes about the defect, and isn't melted or annealed with it, so an impurity that was there during growth may be bonded otherwise. The search can move the defect by a bond or more, and to another place at each charge. Our plane-wave PAW DFT code relaxed each charge at fixed volume and spin, first in r²SCAN (500 eV) from distorted starts and from the neighbouring charges' structures, and then in HSE06 (450 eV) from the best of those, at the k-point (¼, ¼, ¼), with Γ too for the band edges. Spin–orbit coupling and zero-point motion are left out. Charged cells have Kumagai and Oba's correction, and vertical levels that of Gake et al., both in our own code, with the film's dielectric constants from perturbation theory in r²SCAN, at Γ in one to three of its cells.", "known_error": "In our tests, mostly on vacancies, H and main-group guests in oxides and nitrides, a site's thermodynamic level in HSE06 moved by 0.05 eV in VASP at the same structures (root mean square), by 0.2 in a cell four times as large, and by 0.2 with 60% more starts, which moved a mean of six sites by 0.1. Most hardly moved, and a few by 1 eV or more. Those starts moved HSE06's vertical levels by 0.4 eV, and formation energies in both HSE06 and r²SCAN by 0.2, apart from two sites in Si₃N₄. Where we compared them, HSE06's gaps of such cells lay from about 1.5 eV under measured ones (SiO₂ and AlN) to about 1 over (Nb₂O₅), so whether a level near an edge is in a real film's gap isn't settled.", "check_against_measurements": "In HSE06, eleven vertical levels in amorphous oxides were 0.9 eV from measured absorption, photoemission and detrapping energies (root mean square), which misses our bar of 0.6, though an absorption also has the attraction that these leave out. The error in a change was 1.2 eV, against 2.1 for predicting none. HSE06's thermodynamic levels in two silicate glasses failed against redox potentials in melts: under 80% of pairs were in order, and changes were worse than predicting none. A melt compensates each charge and these cells don't, and the errors follow the defect's charge, by about 1 eV for each unit.", "definitions": "A level is the Fermi level at which two relaxed charges are equal in energy, whatever barrier lies between them. A vertical level keeps the atoms of its first charge, and has no attraction between electron and hole. Each method's edges are its own highest filled and lowest empty levels of the same cell with nothing added. They can be tail states, and they and the film's own traps can lie on the miscoordinated atoms that a fast quench leaves. U is the level at which a charge gains an electron less that at which it loses one. It is given only at sites where every carrier is on or beside the defect, and the spin on the Au changes in both steps with no bond between anions made or broken, so its mean needn't be the difference of the mean levels. A carrier counts as spread if under about half of it lies in a sphere of 15 atoms' volume. So small a cell can't hold a shallow, hydrogen-like state. A state with no unpaired electron is spin-restricted. Each method has its own state of each charge, which is the lowest that it found, except that one with a spread carrier has to be 0.7 eV lower to count, and one with a carrier trapped elsewhere 0.5 eV. Charges that weren't tried can be lower, as the film itself can trap further carriers. A bond is any contact within 0.45 Å of the covalent radii's sum that no third atom bridges at over 80°. Formation energies have the Fermi level at the method's own valence edge, and exchange atoms with fcc Au. They leave out what the glass itself gained, where undoing the defect shows a gain. If the Au held all the change, its formal valence would be the charge. An atom's spin or share is that in its Voronoi cell.", "charges_tried": ["+3", "+2", "+1", "0", "−1"], "site": "6 of 6", "place_angstrom": [6.87, 7.6, 2.54], "the_host_cells_atoms_by_number_of_bonds_in_r2scan": {"Al": {"4": 23, "5": 18, "6": 3}, "O": {"2": 2, "3": 60, "4": 4}}, "structure_before_relaxing_made_from_the_r2scan_host": {"lattice_angstrom": [[10.379, -0.126, -0.168], [-0.122, 10.994, 0.298], [-0.164, 0.294, 10.325]], "positions_angstrom": {"Al1": [9.37, 5.5, 9.98], "Al2": [4.65, 4.14, 8.92], "Al3": [6.24, 9.67, 0.53], "Al4": [5.31, 1.0, 8.33], "Al5": [2.15, 4.43, 6.67], "Al6": [9.16, 10.41, 7.39], "Al7": [10.15, 7.38, 1.06], "Al8": [6.72, 7.25, 6.27], "Al9": [5.57, 5.66, 3.26], "Al10": [0.75, 8.6, 6.04], "Al11": [1.83, 10.7, 7.97], "Al12": [3.55, 9.36, 9.43], "Al13": [1.16, 7.33, 8.89], "Al14": [2.05, 1.73, 5.33], "Al15": [7.47, 1.43, 6.8], "Al16": [10.28, 11.08, 3.56], "Al17": [8.65, 8.2, 3.78], "Al18": [3.04, 5.98, 4.01], "Al19": [3.95, 3.55, 1.84], "Al20": [4.0, 6.62, 7.93], "Al21": [2.92, 0.42, 2.65], "Al22": [7.67, 2.97, 0.29], "Al23": [0.22, 1.63, 0.87], "Al24": [8.01, 4.48, 5.14], "Al25": [8.55, 0.62, 9.44], "Al26": [1.61, 8.7, 3.57], "Al27": [1.1, 4.72, 2.21], "Al28": [7.91, 8.29, 9.04], "Al29": [9.87, 2.8, 3.22], "Al30": [7.86, 5.78, 2.03], "Al31": [0.35, 6.05, 4.68], "Al32": [4.38, 8.55, 2.34], "Al33": [7.7, 0.39, 2.15], "Al34": [0.78, 10.07, 10.88], "Al35": [10.03, 5.36, 7.37], "Al36": [4.69, 3.72, 5.64], "Al37": [6.99, 10.04, 4.84], "Al38": [2.98, 2.4, 10.17], "Al39": [3.97, 9.02, 6.15], "Al40": [5.11, 0.81, 4.88], "Al41": [5.52, 6.89, 0.17], "Al42": [7.06, 4.31, 7.69], "Al43": [6.58, 2.65, 3.2], "Al44": [0.52, 2.28, 8.1], "O45": [4.55, 5.19, 4.71], "O46": [7.18, 8.22, 4.81], "O47": [6.41, 8.48, 9.95], "O48": [0.77, 9.97, 4.61], "O49": [6.97, 5.53, 6.29], "O50": [1.69, 1.3, 7.05], "O51": [0.57, 3.09, 1.83], "O52": [8.92, 2.34, 10.09], "O53": [8.6, 4.95, 8.4], "O54": [5.81, 9.51, 2.21], "O55": [10.44, 4.52, 3.46], "O56": [5.61, 1.06, 6.58], "O57": [8.2, 3.13, 3.87], "O58": [7.76, 3.13, 6.46], "O59": [5.17, 9.98, 5.28], "O60": [2.89, 7.78, 8.69], "O61": [2.81, 4.63, 2.67], "O62": [3.76, 3.77, 0.11], "O63": [8.71, 7.18, 10.12], "O64": [7.9, 10.87, 6.22], "O65": [0.64, 3.85, 7.33], "O66": [8.39, 4.48, 0.94], "O67": [7.63, 10.67, 0.83], "O68": [3.2, 5.08, 7.87], "O69": [5.5, 3.97, 2.48], "O70": [1.29, 2.3, 9.73], "O71": [0.74, 8.18, -0.24], "O72": [4.92, 7.58, 6.72], "O73": [1.93, 5.6, 5.42], "O74": [5.42, 2.56, 4.56], "O75": [4.33, 7.06, 3.25], "O76": [9.32, 1.2, 2.35], "O77": [6.41, 3.8, 9.38], "O78": [3.05, 9.62, 2.83], "O79": [6.94, 1.99, 1.59], "O80": [3.31, 0.85, 4.36], "O81": [7.06, 1.18, 8.53], "O82": [4.19, 8.06, 0.6], "O83": [9.46, 1.14, 7.66], "O84": [2.98, 3.16, 5.77], "O85": [8.5, 10.0, 3.59], "O86": [2.47, 8.45, 5.41], "O87": [6.21, 6.28, 1.62], "O88": [0.34, 5.85, 1.19], "O89": [2.14, 10.47, 9.74], "O90": [10.05, 7.63, 4.68], "O91": [1.61, 6.89, 3.4], "O92": [10.93, 8.78, 1.91], "O93": [3.58, 1.74, 1.61], "O94": [5.32, 3.91, 7.24], "O95": [10.02, 11.2, 10.48], "O96": [4.12, 2.17, 8.88], "O97": [3.39, 10.0, 7.56], "O98": [0.5, 5.73, 9.14], "O99": [4.87, 10.58, 9.69], "O100": [1.16, 11.48, 2.37], "O101": [6.63, 0.63, 3.67], "O102": [5.1, 6.08, 9.18], "O103": [7.79, 7.94, 7.4], "O104": [0.53, 7.24, 7.24], "O105": [0.4, 9.88, 7.29], "O106": [7.31, 5.49, 3.72], "O107": [0.53, 1.77, 4.43], "O108": [8.49, 9.93, 8.92], "O109": [8.81, 7.24, 2.33], "O110": [9.52, 5.26, 5.68], "Au111": [6.87, 7.6, 2.54]}}, "gap_in_hse06_ev": 5.28, "gap_in_r2scan_ev": 4.16, "levels": [{"charges": "+3/+2", "above_valence_edge_in_hse06_ev": 1.47, "below_conduction_edge_in_hse06_ev": 3.8, "above_valence_edge_in_r2scan_ev": 0.65}, {"charges": "+2/+1", "above_valence_edge_in_hse06_ev": 0.78, "below_conduction_edge_in_hse06_ev": 4.5, "above_valence_edge_in_r2scan_ev": -0.05}, {"charges": "+1/0", "above_valence_edge_in_hse06_ev": 3.38, "below_conduction_edge_in_hse06_ev": 1.9, "above_valence_edge_in_r2scan_ev": 2.32}, {"charges": "0/−1", "above_valence_edge_in_hse06_ev": 2.53, "below_conduction_edge_in_hse06_ev": 2.75, "above_valence_edge_in_r2scan_ev": 1.59}, {"charges": "+3/+1", "above_valence_edge_in_hse06_ev": 1.13, "below_conduction_edge_in_hse06_ev": 4.15, "above_valence_edge_in_r2scan_ev": 0.3}, {"charges": "+1/−1", "above_valence_edge_in_hse06_ev": 2.95, "below_conduction_edge_in_hse06_ev": 2.32, "above_valence_edge_in_r2scan_ev": 1.96}], "vertical_levels": [{"from_charge": "+3", "to_charge": "+2", "above_valence_edge_in_hse06_ev": 3.42, "below_conduction_edge_in_hse06_ev": 1.85}, {"from_charge": "+2", "to_charge": "+3", "above_valence_edge_in_hse06_ev": -0.47, "below_conduction_edge_in_hse06_ev": 5.74, "notes_on_hse06": ["Here it lies within the valence band."]}, {"from_charge": "+2", "to_charge": "+1", "above_valence_edge_in_hse06_ev": 3.37, "below_conduction_edge_in_hse06_ev": 1.91}, {"from_charge": "0", "to_charge": "+1", "above_valence_edge_in_hse06_ev": 1.01, "below_conduction_edge_in_hse06_ev": 4.26}, {"from_charge": "0", "to_charge": "−1", "above_valence_edge_in_hse06_ev": 3.72, "below_conduction_edge_in_hse06_ev": 1.56}, {"from_charge": "−1", "to_charge": "0", "above_valence_edge_in_hse06_ev": 1.43, "below_conduction_edge_in_hse06_ev": 3.84}], "u_by_charge_in_hse06_ev": {"+2": -0.69, "+1": 2.6, "0": -0.85}, "states_in_hse06": [{"charge": "+3", "unpaired_electrons": 0, "carriers": "on or beside the defect", "lowest_of_the_charges_tried_at_fermi_levels": "below 1.13 eV", "formation_energy_in_r2scan_ev": 1.73, "correction_included_in_hse06_ev": 2.64, "bonds_of_the_added_Au": "O at 1.94, O at 1.95, O at 1.97, O at 2.01 Å", "other_minima": [{"uncorrected_energy_over_this_in_hse06_ev": 0.34, "unpaired_electrons": 0}], "unpaired_electrons_tried_in_either_method": [0, 2], "starts": {"HSE06": 2, "r²SCAN": 24}, "largest_force_ev_per_angstrom": 0.026, "relaxed_positions_of_atoms_that_moved_over_0.15_angstrom": {"Al3": [6.21, 9.69, 0.37], "Al10": [0.79, 8.47, 6.13], "Al14": [2.17, 1.84, 5.35], "Al16": [10.6, 11.39, 3.56], "Al17": [9.53, 8.62, 3.33], "Al18": [3.01, 5.82, 3.94], "Al21": [3.06, 0.5, 2.58], "Al26": [1.75, 8.75, 3.67], "Al31": [0.16, 5.9, 4.78], "Al32": [3.94, 8.29, 2.22], "Al37": [7.02, 10.13, 5.08], "O46": [7.29, 8.26, 5.1], "O48": [0.35, 9.93, 4.39], "O54": [5.45, 9.35, 1.9], "O60": [2.82, 7.81, 8.56], "O73": [1.85, 5.66, 5.27], "O75": [4.99, 7.35, 3.37], "O76": [9.31, 1.1, 2.58], "O82": [4.04, 7.86, 0.48], "O84": [3.02, 3.3, 5.72], "O85": [8.1, 9.77, 3.39], "O86": [2.43, 8.7, 5.41], "O90": [10.53, 7.53, 4.42], "O91": [2.56, 7.27, 3.03], "O100": [1.29, 11.6, 2.33], "O103": [7.83, 7.75, 7.5], "O107": [0.68, 1.94, 4.44], "Au111": [6.53, 8.52, 3.29]}}, {"charge": "+2", "unpaired_electrons": 1, "carriers": "on or beside the defect", "formation_energy_in_r2scan_ev": 2.38, "correction_included_in_hse06_ev": 1.36, "bonds_of_the_added_Au": "O at 2.02, O at 2.04, O at 2.22, O at 2.27 Å", "atoms_with_most_spin": [{"atom": "Au111", "spin": 0.51}, {"atom": "O85", "spin": 0.17, "from_the_added_atom_angstrom": 2.3, "bonds": "Al at 1.79, Al at 1.92, Al at 1.94, Au at 2.27 Å"}, {"atom": "O75", "spin": 0.13, "from_the_added_atom_angstrom": 2.2, "bonds": "Al at 1.80, Al at 1.83, Al at 1.95, Au at 2.22 Å"}], "other_minima": [{"uncorrected_energy_over_this_in_hse06_ev": 0.08, "unpaired_electrons": 1}], "unpaired_electrons_tried_in_either_method": [1], "starts": {"HSE06": 2, "r²SCAN": 22}, "largest_force_ev_per_angstrom": 0.018, "relaxed_positions_of_atoms_that_moved_over_0.15_angstrom": {"Al5": [2.15, 4.55, 6.55], "Al8": [6.71, 7.19, 6.42], "Al9": [5.66, 5.54, 3.21], "Al10": [0.79, 8.47, 6.14], "Al14": [2.16, 1.83, 5.33], "Al16": [10.57, 11.39, 3.54], "Al17": [9.45, 8.62, 3.37], "Al18": [3.15, 6.0, 3.89], "Al21": [3.04, 0.5, 2.56], "Al26": [1.67, 8.79, 3.68], "Al31": [0.22, 5.93, 4.77], "Al32": [3.81, 8.27, 2.16], "Al37": [7.04, 10.08, 5.02], "O46": [7.3, 8.26, 5.14], "O48": [0.36, 9.97, 4.42], "O54": [5.29, 9.35, 1.93], "O60": [2.8, 7.81, 8.52], "O73": [1.92, 5.72, 5.22], "O75": [4.64, 7.05, 3.2], "O76": [9.32, 1.15, 2.51], "O78": [2.93, 9.73, 2.76], "O82": [3.99, 7.83, 0.43], "O85": [8.14, 9.85, 3.45], "O86": [2.42, 8.69, 5.41], "O87": [6.29, 6.17, 1.54], "O90": [10.48, 7.56, 4.47], "O91": [2.31, 7.3, 2.96], "O92": [10.74, 8.81, 1.98], "O100": [1.27, 11.61, 2.31], "O103": [7.82, 7.72, 7.58], "O107": [0.67, 1.94, 4.42], "Au111": [6.41, 8.39, 3.3]}}, {"charge": "+1", "unpaired_electrons": 0, "carriers": "on or beside the defect", "lowest_of_the_charges_tried_at_fermi_levels": "above 1.13 eV and below 2.95 eV", "formation_energy_in_r2scan_ev": 2.33, "correction_included_in_hse06_ev": 0.61, "bonds_of_the_added_Au": "O at 2.00, O at 2.03, Al at 2.49 Å", "other_minima": [{"uncorrected_energy_over_this_in_hse06_ev": 0.3, "unpaired_electrons": 0}], "unpaired_electrons_tried_in_either_method": [0, 2], "starts": {"HSE06": 2, "r²SCAN": 22}, "largest_force_ev_per_angstrom": 0.028, "relaxed_positions_of_atoms_that_moved_over_0.15_angstrom": {"Al6": [9.21, 10.47, 7.52], "Al7": [10.23, 7.34, 1.21], "Al9": [5.45, 5.63, 3.12], "Al10": [0.9, 8.65, 6.2], "Al17": [8.96, 8.27, 3.81], "Al19": [3.84, 3.48, 1.76], "Al26": [1.53, 8.65, 3.74], "Al32": [3.96, 8.38, 2.05], "Al33": [7.69, 0.66, 2.19], "Al34": [0.79, 10.16, 11.15], "Al37": [7.2, 10.12, 5.0], "Al40": [5.27, 0.86, 4.8], "Al43": [6.69, 3.16, 3.19], "O46": [7.45, 8.14, 4.96], "O48": [0.97, 10.09, 4.73], "O54": [5.31, 9.51, 1.92], "O57": [8.34, 3.03, 4.0], "O59": [5.32, 10.0, 5.44], "O60": [2.84, 7.81, 8.54], "O63": [8.77, 7.27, 10.26], "O64": [7.98, 10.93, 6.36], "O67": [7.48, 10.74, 0.97], "O69": [5.34, 4.04, 2.32], "O71": [0.93, 8.17, 0.04], "O74": [5.57, 2.65, 4.49], "O75": [4.17, 6.93, 3.0], "O78": [2.84, 9.52, 2.73], "O79": [7.01, 2.23, 1.7], "O80": [3.45, 0.84, 4.28], "O82": [4.06, 7.9, 0.38], "O85": [8.75, 10.02, 3.89], "O90": [10.35, 7.72, 4.71], "O92": [10.67, 8.81, 2.15], "O101": [6.7, 0.48, 3.66], "O103": [7.79, 7.86, 7.54], "O104": [0.48, 7.33, 7.35], "O106": [7.17, 5.09, 3.59], "O109": [8.93, 7.02, 2.58], "Au111": [6.34, 8.51, 3.3]}}, {"charge": "0", "unpaired_electrons": 1, "carriers": "on or beside the defect", "formation_energy_in_r2scan_ev": 4.65, "bonds_of_the_added_Au": "O at 2.45, Al at 2.48, Al at 2.65, Al at 2.67, Al at 2.72 Å", "atoms_with_most_spin": [{"atom": "Au111", "spin": 0.4}, {"atom": "O54", "spin": 0.12, "from_the_added_atom_angstrom": 2.7, "bonds": "Al at 1.82, Al at 1.89, Al at 1.95 Å"}], "other_minima": [{"uncorrected_energy_over_this_in_hse06_ev": 0.1, "unpaired_electrons": 1}], "unpaired_electrons_tried_in_either_method": [1], "starts": {"HSE06": 2, "r²SCAN": 15}, "largest_force_ev_per_angstrom": 0.02, "relaxed_positions_of_atoms_that_moved_over_0.15_angstrom": {"Al3": [5.9, 9.89, 0.58], "Al7": [10.19, 7.35, 1.24], "Al9": [5.45, 5.62, 3.13], "Al10": [0.86, 8.62, 6.22], "Al13": [1.14, 7.39, 9.04], "Al14": [2.22, 1.61, 5.2], "Al16": [10.44, 10.95, 3.51], "Al17": [8.9, 8.22, 3.91], "Al19": [3.84, 3.51, 1.72], "Al21": [3.25, 0.19, 2.38], "Al24": [8.11, 4.38, 5.2], "Al25": [8.43, 0.59, 9.55], "Al26": [1.46, 8.57, 3.79], "Al28": [7.83, 8.36, 9.23], "Al29": [9.99, 2.68, 3.23], "Al32": [4.08, 8.54, 2.22], "Al33": [7.74, 0.6, 2.22], "Al34": [0.79, 10.17, 11.17], "Al37": [7.13, 10.02, 4.96], "Al40": [5.27, 0.81, 4.75], "Al43": [6.71, 3.14, 3.17], "O46": [7.43, 8.17, 5.02], "O47": [6.37, 8.63, 10.15], "O48": [0.87, 10.0, 4.8], "O54": [4.65, 10.3, 1.83], "O57": [8.37, 2.99, 3.97], "O62": [3.67, 3.77, -0.01], "O63": [8.7, 7.27, 10.31], "O67": [7.37, 10.77, 0.96], "O69": [5.36, 4.03, 2.3], "O71": [0.87, 8.17, 0.07], "O74": [5.6, 2.63, 4.47], "O75": [4.2, 6.95, 3.04], "O76": [9.45, 1.1, 2.32], "O78": [2.78, 9.37, 2.95], "O79": [7.06, 2.2, 1.71], "O80": [3.5, 0.8, 4.17], "O85": [8.69, 9.97, 3.78], "O86": [2.5, 8.32, 5.5], "O90": [10.31, 7.64, 4.75], "O92": [10.65, 8.81, 2.18], "O93": [3.53, 1.76, 1.46], "O95": [9.9, 11.14, 10.55], "O99": [4.82, 10.56, 9.44], "O100": [1.34, 11.27, 2.18], "O101": [6.71, 0.44, 3.66], "O103": [7.65, 7.78, 7.67], "O104": [0.48, 7.29, 7.38], "O106": [7.18, 5.05, 3.58], "O107": [0.71, 1.68, 4.31], "O109": [8.9, 7.0, 2.63], "Au111": [6.5, 8.53, 2.77]}}, {"charge": "−1", "unpaired_electrons": 0, "carriers": "on or beside the defect", "lowest_of_the_charges_tried_at_fermi_levels": "above 2.95 eV", "formation_energy_in_r2scan_ev": 6.25, "correction_included_in_hse06_ev": -0.15, "bonds_of_the_added_Au": "Al at 2.43, Al at 2.58, Al at 2.63, Al at 2.66 Å", "unpaired_electrons_tried_in_either_method": [0], "starts": {"HSE06": 1, "r²SCAN": 12}, "largest_force_ev_per_angstrom": 0.033, "relaxed_positions_of_atoms_that_moved_over_0.15_angstrom": {"Al3": [5.88, 9.86, 0.63], "Al7": [10.24, 7.3, 1.31], "Al8": [6.74, 7.18, 6.46], "Al9": [5.45, 5.63, 3.11], "Al10": [0.88, 8.61, 6.23], "Al13": [1.14, 7.38, 9.05], "Al14": [2.22, 1.6, 5.19], "Al16": [10.41, 10.89, 3.53], "Al17": [8.87, 8.16, 3.98], "Al19": [3.82, 3.51, 1.72], "Al21": [3.25, 0.18, 2.36], "Al24": [8.1, 4.37, 5.2], "Al25": [8.41, 0.58, 9.53], "Al26": [1.49, 8.56, 3.8], "Al28": [7.85, 8.34, 9.29], "Al29": [9.97, 2.64, 3.24], "Al32": [4.16, 8.56, 2.27], "Al33": [7.69, 0.61, 2.19], "Al34": [0.78, 10.14, 11.17], "Al37": [7.11, 9.99, 4.93], "Al40": [5.27, 0.81, 4.75], "Al43": [6.7, 3.15, 3.18], "O46": [7.48, 8.17, 5.15], "O47": [6.35, 8.61, 10.12], "O48": [0.92, 10.0, 4.82], "O54": [4.54, 10.39, 1.76], "O55": [10.48, 4.37, 3.51], "O57": [8.36, 2.98, 3.98], "O62": [3.66, 3.77, -0.01], "O63": [8.69, 7.25, 10.41], "O67": [7.34, 10.8, 0.92], "O69": [5.32, 4.0, 2.34], "O71": [0.86, 8.14, 0.08], "O74": [5.62, 2.63, 4.5], "O75": [4.15, 6.9, 2.98], "O76": [9.42, 1.05, 2.34], "O78": [2.83, 9.35, 3.01], "O79": [7.05, 2.21, 1.71], "O80": [3.51, 0.81, 4.16], "O85": [8.75, 9.92, 3.85], "O86": [2.52, 8.28, 5.53], "O90": [10.34, 7.64, 4.77], "O91": [1.51, 6.78, 3.34], "O92": [10.68, 8.8, 2.19], "O93": [3.47, 1.79, 1.48], "O95": [9.88, 11.11, 10.55], "O99": [4.84, 10.54, 9.45], "O100": [1.32, 11.25, 2.18], "O101": [6.72, 0.46, 3.67], "O103": [7.67, 7.63, 7.79], "O104": [0.48, 7.29, 7.39], "O106": [7.18, 5.05, 3.57], "O107": [0.69, 1.65, 4.32], "O109": [8.97, 6.92, 2.71], "Au111": [6.53, 8.58, 2.78]}}]}